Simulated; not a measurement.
{"formula": "Rb2Co2O3", "space_group": "Pnma", "property": "electronic permittivity and Born charges", "method": {"name": "HSE06 perturbation theory, with the ions held, on the structure from r²SCAN+U (U = 2.3 eV on Co), in its magnetic order", "program": "dft", "known_error": "In our tests of HSE06 on 15 magnetic insulators, beside four in which it gave no value or didn't finish, the electronic permittivity was typically 6% from the measured one, and no crystal's mean error was much over 10%, except in two compounds of Eu, whose values were 20 and 51% too high."}, "notes": ["The indices and the reflectance, at normal incidence, hold well below the gap and above the vibrations, and the polarisability is by Clausius and Mossotti's relation. A single permittivity is a mean over directions, and the single index and the reflectance follow from the mean electronic permittivity. The principal indices are listed lowest first, and the birefringence is their spread.", "Tensors have x along a and y in the plane of a and b, and a Born tensor is that of the atom at its site's listed position, with a row for each direction of the field. An element's sites are numbered in the structure's order.", "The remaining notes are on the crystal's structure and ground state.", "In our tests on oxides, the gap in r²SCAN with a U missed measured ones by 0.5 eV on average, and was about as often too wide as too narrow.", "r²SCAN+U can choose the wrong magnetic order, or give one to a crystal that really has none."], "caution": "Some of these results are doubtful; see the notes after them.", "structure": {"cell": {"a": 11.846, "b": 6.072, "c": 7.937}, "sites": [["Rb", "4c", 0.0607, 0.25, 0.1232], ["Rb", "4c", 0.38, 0.25, 0.9985], ["Co", "4c", 0.1473, 0.25, 0.7251], ["Co", "4c", 0.2674, 0.25, 0.4053], ["O", "4c", 0.1236, 0.25, 0.4862], ["O", "8d", 0.1448, -0.0103, 0.8385]], "relaxed_in": "r²SCAN+U (U = 2.3 eV on Co)", "starting_structure": "a measured one from the Crystallography Open Database"}, "values": {"electronic_permittivity": 3.25, "refractive_index": 1.8, "principal_refractive_indices": [1.682, 1.776, 1.945], "birefringence": 0.263, "reflectance_below_the_gap": 0.082, "electronic_polarisability_Å3_per_formula_unit": 14.6, "electronic_permittivity_tensor": [[2.83, 0, 0], [0, 3.78, 0], [0, 0, 3.15]], "born_charges_e": [{"site": "Rb1", "mean": 1.23, "tensor": [[1.39, 0, -0.19], [0, 1.0, 0], [-0.17, 0, 1.3]]}, {"site": "Rb2", "mean": 1.19, "tensor": [[1.24, 0, -0.02], [0, 1.24, 0], [0.01, 0, 1.09]]}, {"site": "Co1", "mean": 2.18, "tensor": [[-0.14, 0, 0.05], [0, 4.4, 0], [0.09, 0, 2.28]]}, {"site": "Co2", "mean": 1.84, "tensor": [[1.59, 0, -0.78], [0, 3.34, 0], [-1.19, 0, 0.59]]}, {"site": "O1", "mean": -1.91, "tensor": [[-1.77, 0, 0.14], [0, -1.86, 0], [0.29, 0, -2.09]]}, {"site": "O2", "mean": -2.27, "tensor": [[-1.15, 0.14, -0.09], [0.62, -4.06, 0.96], [-0.23, 0.8, -1.58]]}]}, "ground_state": {"method": "r²SCAN+U", "program": "dft", "energy_above_hull_meV_per_atom": 17, "magnetic_order": "ferrimagnetic"}, "notes_on_the_results": {"notes": ["The structure's stability wasn't tested in HSE06. In r²SCAN+U a vibration at Γ is imaginary, at 152i cm⁻¹.", "The remaining notes are on the crystal's structure and ground state.", "Learned potentials relaxed some other structures of this formula and put them higher, and DFT didn't calculate them, so one may still be lower.", "Its opposed Co moments are equal, as in an antiferromagnet, and it counts as ferrimagnetic only because no symmetry relates their sites."]}, "run_times": {"this_property": ["HSE06 single point (28 atoms, 12 k-points, spin-polarised): 10 min on 16 vCPUs (Intel Xeon).", "HSE06 DFPT permittivity and Born charges with their ground state (28 atoms, 12 k-points, further k-points of its own for the field's response, spin-polarised): 15 min on 32 vCPUs (Intel Xeon).", "Together these used 11 vCPU-hours."]}}